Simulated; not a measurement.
{"series": "Permittivity and gap: rutile TiO₂ with 1 M for Ti in 8 formula units, stress-free", "what_changes": "M", "about": "These values are gathered from the members' own records, and the series may have further members that aren't given here. A pair of members is compared in the methods that have both. The methods disagree on it if two put it in opposite orders, each by more than any stated margin, and it's otherwise too close to tell if one is within that margin. Signs are counted likewise. A percentage is null where the mean size is within the margin. Agreement between methods doesn't show that they're right.", "quantities": [{"quantity": "1000 over the mean static permittivity", "methods_and_checks": ["DFT in VASP at 0 K, in small ordered cells, from structures that the learned potential PET-MAD proposed. Each functional has its own relaxations. A ferroelectric cell's permittivity is that of one frozen domain. So a dopant or strain that makes it more polar can lower it here, and yet raise it at room temperature, by bringing the Curie point nearer. No such permittivity has a check against measurements. Of the checks against measurements that bear on such cells, r²SCAN+rVV10 passed 1 and missed 3, as the members' records say. It missed the check of changes with doping and alloying. A doped cell is one arrangement in one shape of cell, either of which can decide the sign of a change. Undoped rutile TiO₂ is much too soft here. Its permittivity in r²SCAN+rVV10 is about 270 along a and 440 along c, against a measured 90 and 167 at room temperature, and 115 and 251 at 4 K (Samara and Peercy). So it probably turns polar too readily with strain or dopants. In PBEsol even the stress-free crystal distorts, by its vibration at (½, ½, ¼), which the real one doesn't."]}, {"quantity": "the permittivity between fields of ±1 MV/cm along the most polarisable axis", "methods_and_checks": ["DFT in VASP at 0 K, in small ordered cells, from structures that the learned potential PET-MAD proposed. Each functional has its own relaxations. Of the checks against measurements that bear on such cells, r²SCAN+rVV10 passed none and missed 1, as the members' records say. A doped cell is one arrangement in one shape of cell, either of which can decide the sign of a change."], "agreement": {"margin": 8.8, "all methods": {"on_each_pair's_order": {"agree": 24, "disagree": 1, "too_close_to_tell": 3}}, "PBEsol against r²SCAN+rVV10": {"on_each_pair's_order": {"agree": 25, "disagree": 1, "too_close_to_tell": 2}, "mean_difference": 14.4, "mean_absolute_difference_as_percent_of_the_mean_size": 14.5}}}, {"quantity": "the gap, in eV", "methods_and_checks": ["DFT in VASP at 0 K, in small ordered cells, from structures that the learned potential PET-MAD proposed. Each functional has its own relaxations, but for the hybrids and any G₀W₀, which are on the r²SCAN+rVV10 structures. Of the checks against measurements that bear on such cells, HSE06 passed 1 and missed none, as the members' records say. A doped cell is one arrangement in one shape of cell, either of which can decide the sign of a change."], "agreement": {"margin": 0.02, "all methods": {"on_each_pair's_order": {"agree": 19, "disagree": 5, "too_close_to_tell": 4}}, "PBEsol against r²SCAN+rVV10": {"on_each_pair's_order": {"agree": 26, "disagree": 0, "too_close_to_tell": 2}, "mean_difference": -0.312, "mean_absolute_difference_as_percent_of_the_mean_size": 14.6}, "HSE06 against r²SCAN+rVV10": {"on_each_pair's_order": {"agree": 19, "disagree": 5, "too_close_to_tell": 4}, "mean_difference": 1.21, "mean_absolute_difference_as_percent_of_the_mean_size": 56.5}, "dielectric-dependent hybrid against r²SCAN+rVV10": {"on_each_pair's_order": {"agree": 21, "disagree": 2, "too_close_to_tell": 5}, "mean_difference": 0.921, "mean_absolute_difference_as_percent_of_the_mean_size": 43.2}}}]}